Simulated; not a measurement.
{"formula": "NaLa3SiS7", "space_group": "P6_3", "property": "electric field gradients and quadrupole couplings", "method": {"name": "r²SCAN", "program": "dft", "known_error": "In our tests on 74 crystals, 83 quadrupole couplings of various elements lay typically 10% from the measured ones, and within 25% four times in five, though small ones can be far off."}, "notes": ["The gradients are for atoms at rest. Vzz is the tensor's principal value of largest size. A coupling is the size of eQVzz/h, for the isotope's tabulated quadrupole moment Q (Stone, IAEA, INDC(NDS)-0833, 2021). A site's number counts its element's sites in the structure's order.", "The remaining notes are on the crystal's structure and ground state.", "The gap in r²SCAN is typically 20 to 30% too narrow, by our tests."], "caution": "Some of these results are doubtful; see the notes after them.", "structure": {"cell": {"a": 10.471, "c": 5.823}, "sites": [["Na", "2a", 0, 0, 0], ["La", "6c", 0.1217, 0.3603, 0.2373], ["Si", "2b", "1/3", "2/3", 0.6496], ["S", "2b", "1/3", "2/3", 0.0107], ["S", "6c", 0.0838, 0.2538, 0.751], ["S", "6c", 0.1191, 0.5943, 0.5089]], "relaxed_in": "r²SCAN", "starting_structure": "a guess, made by putting other elements into another crystal's structure, and relaxing or resizing it with learned potentials"}, "values": {"sites": {"Na": {"Vzz_1e21_V_per_m2": 0.47, "asymmetry": 0.0, "Vzz_axis": "along c (towards a neighbouring Na)", "isotope": "23Na", "quadrupole_coupling_size_MHz": 1.19, "highest_NQR_line_MHz": 0.597}, "La": {"Vzz_1e21_V_per_m2": 7.85, "asymmetry": 0.99, "isotope": "139La", "quadrupole_coupling_size_MHz": 39.1, "highest_NQR_line_MHz": 7.49}, "Si": {"Vzz_1e21_V_per_m2": -0.99, "asymmetry": 0.0}, "S1": {"Vzz_1e21_V_per_m2": 9.66, "asymmetry": 0.0, "isotope": "33S", "quadrupole_coupling_size_MHz": 16.2, "highest_NQR_line_MHz": 8.11}, "S2": {"Vzz_1e21_V_per_m2": -2.09, "asymmetry": 0.77, "isotope": "33S", "quadrupole_coupling_size_MHz": 3.51, "highest_NQR_line_MHz": 1.92}, "S3": {"Vzz_1e21_V_per_m2": 10.1, "asymmetry": 0.05, "isotope": "33S", "quadrupole_coupling_size_MHz": 16.9, "highest_NQR_line_MHz": 8.46}}}, "ground_state": {"method": "r²SCAN", "program": "dft", "energy_above_hull_meV_per_atom": 0, "magnetic_order": "none"}, "notes_on_the_results": {"notes": ["Where the asymmetry is near 1, Vzz's sign and axis say little."]}, "run_times": {"this_property": ["r²SCAN single point with electric field gradients (24 atoms, 112 k-points): 11 s on 16 vCPUs (Intel Xeon)."]}}